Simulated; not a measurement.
{"formula": "Ti8VSi2", "space_group": "C2/m", "property": "relaxed structure and formation energy", "method": {"name": "r²SCAN", "program": "dft", "known_error": "On magnetic metals in our tests, it missed measured formation enthalpies by 0.08 eV per atom and volumes by 2% on average. Its competing phases and elements may have used any of our builds. Put on one zero, their energies agreed within 0.13 meV per atom in nine of ten, but about one magnetic run in fifty ended in another state."}, "notes": ["A learned potential took the relaxation's first steps, and DFT finished it. No distortion of lower symmetry was looked for, except any that an order of spins or orbitals brings, so the crystal may be unstable against one.", "The hull is built from a list of measured and predicted phases of these elements, in the same method. Most of those were relaxed by a learned potential and then loosely by DFT, which in a few left the potential's cell as it was.", "In our tests the cohesive energies of 22 transition metals missed by 0.4 eV per atom on average, and a compound carries its elements' errors in proportion.", "The states at the Fermi level are averaged over about 0.1 eV.", "A label such as Ti1 counts that element's sites, in the structure's order.", "The formation energy is relative to ω-Ti (lower in r²SCAN than its usual form), bcc V and diamond Si.", "Our list of phases has no other structure of this formula, so none was compared.", "A non-collinear magnetic order, of which none was calculated, may be lower.", "r²SCAN can give a metal moments that are too large, or that the real one lacks, and can choose the wrong order."], "structure": {"cell": {"a": 14.888, "b": 3.858, "c": 6.829, "beta": 114.53}, "sites": [["Ti", "4i", 0.0865, 0, 0.4601], ["Ti", "4i", 0.1752, 0, 0.9246], ["Ti", "4i", 0.3237, 0, 0.7273], ["Ti", "4i", 0.4637, 0, 0.2154], ["V", "2a", 0, 0, 0], ["Si", "4i", 0.3046, 0, 0.3259]], "relaxed_in": "r²SCAN", "before_relaxation": {"source": "a calculated one from the Alexandria database", "space_group": "C2/m", "cell": {"a": 14.493, "b": 3.983, "c": 6.806, "beta": 115.5}, "sites": [["Ti", "4i", 0.0871, 0, 0.4515], ["Ti", "4i", 0.1747, 0, 0.9176], ["Ti", "4i", 0.3244, 0, 0.7328], ["Ti", "4i", 0.4646, 0, 0.2103], ["V", "2a", 0, 0, 0], ["Si", "4i", 0.3056, 0, 0.3296]]}}, "values": {"formation_energy_eV_per_atom": -0.289, "energy_above_hull_meV_per_atom": 103, "cohesive_energy_eV_per_atom": 4.97, "band_gap_eV": 0.0, "states_at_fermi_level_per_eV_per_atom": 0.89, "unenhanced_sommerfeld_coefficient_mJ_per_K2_per_mol_of_atoms": 2.1, "density_g_per_cm3": 4.56, "volume_Å3_per_atom": 16.22, "magnetic_order": "antiferromagnetic", "kind_of_order_is_decided_in_this_method": true, "net_moment_μB_per_formula_unit": 0.0, "dimensions_of_bonding": 3, "is_polar": false, "nearest_neighbours_Å": {"Ti–Si": 2.55, "Ti–V": 2.61}, "neighbours": {"Ti1": "2 Si at 2.55 Å, 9 Ti at 2.71 to 3.25 Å and 1 V at 2.86 Å", "Ti2": "3 Si (1 at 2.62 and 2 at 2.68 Å), 8 Ti at 2.70 to 3.06 Å and 1 V at 2.86 Å [distorted cuboctahedron]", "Ti3": "3 Si (2 at 2.63 and 1 at 2.64 Å), 8 Ti at 2.93 to 3.23 Å and 2 V at 3.17 Å", "Ti4": "2 V at 2.61 Å, 8 Ti at 2.70 to 3.25 Å and 1 Si at 2.77 Å", "V": "12 Ti (4 at 2.61, 4 at 2.86 and 4 at 3.17 Å)", "Si": "9 Ti at 2.55 to 2.77 Å"}, "shortest_distances_of_other_pairs_Å": {"V–V": 3.86, "Si–Si": 3.86}, "lowest_mixture_of_other_formulas": [{"formula": "Ti2Si", "space_group": "I4/mcm", "share_of_atoms": 0.545, "formation_energy_eV_per_atom": -0.714, "structure_is_by_analogy": true}, {"formula": "Ti", "share_of_atoms": 0.318}, {"formula": "TiV2", "space_group": "I4/mmm", "share_of_atoms": 0.136, "formation_energy_eV_per_atom": -0.016, "structure_is_from": "Alexandria"}], "energy_above_that_mixture_meV_per_atom": 103}, "run_times": {"relaxation_and_ground_state": ["The learned potential PET-OMat, first guess at the structure, which DFT may not use (11 atoms): 14 s on 4 vCPUs (AMD EPYC).", "r²SCAN single point, 2 runs (11 atoms): 17 s (240 k-points, light settings) and 26 s (60 k-points, spin-polarised) on 4 vCPUs (Intel Xeon).", "r²SCAN single point, 11 runs (spin-polarised): from 9 s (11 atoms, 288 k-points, light settings) to 1.7 min (22 atoms, 7×7×7 k-mesh) on 16 vCPUs, summing to 6.3 min.", "r²SCAN relaxation, 2 runs (spin-polarised, 7 steps): 42 s (11 atoms, 240 k-points) and 79 s (22 atoms, 5×5×5 k-mesh) on 16 vCPUs (Intel Xeon).", "r²SCAN single point with band energies (22 atoms, 7×7×7 k-mesh, bands at 421 k-points, spin-polarised): 4.2 min on 16 vCPUs (Intel Xeon).", "Together these used 3.4 vCPU-hours."]}}